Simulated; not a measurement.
{"material": "amorphous Al₇₆Zr₂₄ oxynitride with 40% N", "nominal_atomic_percent": {"Al": 32.34, "N": 22.98, "O": 34.47, "Zr": 10.21}, "how_its_cells_were_made": "The learned potential PET-MAD-S 1.6 cooled 6 melts of about 101 atoms (starting temperature 3700 to 4200 K) at 80 to 93 K/ps, with its pressure corrected to DFT's, to 45% of their starting temperature, and then to 300 K in a few ps. VASP, in r²SCAN+rVV10 without spin, then relaxed each glass's atoms and volume at 0 K. Springs kept the hot anions from pairing. So fast a quench leaves more disorder than a real glass has, and the composition may really crystallise or unmix.", "cell": "Number 2 of 6. One cell's values scatter about the glass's.", "atoms_in_the_cell": {"Al": 33, "N": 23, "O": 35, "Zr": 10}, "structure": {"method": "A learned potential's quench, last relaxed in r²SCAN+rVV10 by our DFT code.", "cubic_cell_side_angstrom": 10.443, "positions_angstrom": {"Al": [[10.21, 2.78, 2.14], [4.33, 10.1, 4.7], [6.8, 5.8, 5.1], [6.94, 1.85, 0.35], [0.61, 0.11, 2.78], [9.65, 7.25, 9.6], [8.11, 3.14, 6.62], [2.11, 4.74, 3.94], [0.89, 3.19, 6.3], [8.27, 4.44, 10.39], [9.57, 8.43, 3.93], [7.36, 10.38, 8.86], [4.57, 10.28, 7.73], [1.08, 5.97, 6.96], [7.77, 8.45, 6.95], [2.75, 1.48, 6.98], [6.59, 8.58, 4.26], [6.26, 0.87, 6.08], [3.28, 0.22, 1.73], [7.06, 3.91, 2.72], [6.1, 3.27, 8.39], [1.68, 10.16, 8.91], [8.59, 5.46, 7.63], [8.04, 6.77, 2.2], [4.95, 3.44, 5.25], [0.93, 4.81, 0.83], [9.74, 0.21, 0.1], [6.9, 7.12, 9.67], [2.91, 4.51, 8.49], [0.3, 8.37, 6.83], [2.36, 1.73, 4.14], [2.22, 7.88, 4.39], [4.31, 3.01, 2.68]], "N": [[0.88, 4.74, 5.39], [5.33, 6.78, 8.68], [2.13, 3.09, 7.6], [0.89, 8.68, 3.23], [6.37, 9.99, 7.4], [8.68, 3.07, 3.25], [6.84, 5.68, 3.19], [9.9, 3.6, 0.41], [6.55, 7.51, 5.76], [7.8, 3.98, 8.53], [9.27, 8.72, 5.77], [5.78, 1.75, 9.41], [3.32, 3.32, 4.24], [7.91, 8.64, 2.86], [0.81, 4.46, 2.63], [6.25, 10.39, 4.45], [8.26, 4.85, 5.85], [4.28, 0.91, 6.15], [3.21, 0.29, 3.5], [8.21, 6.27, 0.37], [8.21, 7.15, 8.28], [3.19, 0.72, 8.65], [2.08, 3.97, 10.06]], "O": [[2.8, 5.91, 7.48], [9.71, 0.19, 4.16], [5.25, 8.26, 3.1], [9.63, 0.83, 1.76], [3.67, 8.52, 5.24], [1.03, 9.93, 7.24], [0.47, 6.45, 0.31], [10.34, 4.88, 7.94], [4.54, 3.94, 8.74], [2.12, 8.7, 9.76], [8.84, 10.05, 7.89], [3.83, 1.9, 1.38], [6.73, 0.83, 1.77], [1.25, 7.35, 5.76], [4.53, 4.5, 1.85], [4.39, 9.69, 0.75], [5.71, 7.28, 0.8], [6.15, 2.81, 6.59], [1.62, 10.27, 1.26], [9.83, 2.49, 7.02], [3.09, 7.1, 1.09], [5.86, 2.91, 3.67], [9.95, 8.87, 0.05], [1.04, 1.84, 3.0], [6.95, 9.03, 10.02], [8.26, 1.0, 9.98], [1.41, 1.55, 5.66], [2.93, 6.33, 3.72], [0.4, 7.28, 8.14], [3.87, 8.69, 7.9], [0.52, 0.98, 9.49], [7.1, 3.5, 0.96], [7.99, 1.51, 5.71], [9.44, 6.66, 3.37], [5.2, 5.15, 5.62]], "Zr": [[7.93, 0.99, 3.49], [9.76, 0.39, 6.27], [4.63, 6.38, 2.36], [0.35, 3.07, 9.08], [9.67, 4.84, 4.11], [3.78, 2.29, 9.83], [4.61, 7.06, 6.83], [4.08, 7.97, 9.88], [6.28, 9.25, 1.53], [1.29, 8.12, 1.12]]}}, "density": {"method": "The volume that VASP's r²SCAN+rVV10 gave after the learned potential's quench.", "known_error": "It was 4% from the measured density (root mean square) in 45 oxide glasses and dense films.", "g_per_cm3": 3.91}, "thermal_conductivity": {"method": "Calculated by the harmonic theory of Allen and Feldman, in r²SCAN+rVV10 without spin, by our plane-wave PAW DFT code. That relaxed the cell's atoms again at its volume, to 0.003 eV/Å, and found its force constants by perturbation theory, at 500 eV and Γ. They were interpolated to 4×4×4 wavevectors, with the long-ranged forces of the Born charges. A mode's diffusivity sums its couplings to the others by the heat flux, and we gave that sum's delta function a Gaussian's standard deviation of 1.5 meV, which is four spacings of the lower half of the modes. The modes have Bose–Einstein statistics, and the structure is frozen at every temperature. Anharmonicity, the long free paths of sound waves, any electrons' heat and a film's interfaces are left out.", "known_error": "It usually reads low, and it failed its check on films. For about 55 bulk oxide glasses at room temperature, it gave a median 0.8 of the measured value, and 0.65 to 1.1 for eight in ten. About a quarter of those were measured as diffusivities, which we multiplied by our own heat capacities. For 19 oxide and nitride films the median was 0.8 too, but that range was 0.5 to 1.6, and it predicted the changes between one laboratory's films no better than assuming none. In–Zn and In–Ga–Zn oxides read 0.45 to 0.75, and no oxide of Hf or Zr could be checked. Other temperatures are nearly unchecked, and the cold values can be much lower still, as Si₃N₄'s was at 100 K.", "at_300_k_w_per_m_k": 1.17, "along_x_y_and_z_at_300_k_w_per_m_k": [1.17, 1.17, 1.17], "by_temperature_w_per_m_k": {"100 K": 0.448, "150 K": 0.706, "200 K": 0.909, "250 K": 1.06, "300 K": 1.17, "400 K": 1.32, "500 K": 1.4, "600 K": 1.45}}, "dielectric_response": {"method": "Perturbation theory in r²SCAN+rVV10 by our DFT code, on a shifted 2×2×2 mesh, with the ions' part from the harmonic modes at Γ. One soft mode can dominate that part in a cell.", "known_error": "These weren't themselves checked against measurements. In 356 oxide cells both constants were a median 2% above those of a method in VASP, whose static constant erred by about 25% against measured oxides. That one was 1.6 to 1.8 times too high for five of nine films with much La or Zr, and only 0.4 to 0.6 of the four highest measured constants, those of Nb₂O₅, SrTa₂O₆, LaLuO₃ and a bismuth borate.", "electronic_dielectric_constant": 4.19, "static_dielectric_constant": 13.7, "mean_born_charges_e": {"Al": 2.76, "N": -2.59, "O": -2.25, "Zr": 4.72}}, "run_times": ["r²SCAN+rVV10 relaxation, perturbation theory with a field and Allen–Feldman sums in our DFT code (101 atoms): 341 s on 16 vCPUs (AMD EPYC)."]}